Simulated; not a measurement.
{"material": "amorphous SiO₂/largely crystalline HfO₂ with an oxide layer of 50% Li and 50% Mg", "family": "dipole layers between amorphous silica and largely crystalline hafnia", "design": {"dopant": "Li", "codopant": "Mg", "share": 50}, "added_cations_1e14_per_cm2": {"Li": 3.63, "Mg": 3.63}, "method": "Learned potentials made this structure. NEP89 quenched the two films, and PET-MAD relaxed them, and then, with every mass set to 25 u, melted the middle of the stack at 5000 K, held it at 3200 K for 4.5 ps, cooled it to 1400 K in 9 ps and then to 100 K, and relaxed it. r²SCAN at 500 eV (PAW, Γ point, dipole correction) then relaxed it for up to 12 steps, towards 0.12 eV/Å. Atoms tagged 0 stayed where the potentials put them, and those tagged 2 moved as one body. The undoped stacks' and crystalline oxides' values were calculated beforehand in the DFT code, with the same PAW files. A threshold shift is the vacuum step of a blank, which is the same stack with a layer of HfO₂, less this stack's.", "check_against_measurements": "This method missed its check: for six elements, differences between mean shifts were 0.32 V off, where 0.25 was allowed and predicting no change gives 0.44. That supports a large change's direction, and not its size. The other quantities are unchecked. No measured shift was compared for Li.", "limits": "There is no silicon channel, gate metal or fixed charge, and the layer was put at the interface by hand. The potentials have no explicit long-range electrostatics. PET-MAD's energies favour large dipoles more than r²SCAN's do, so it probably exaggerates differences between layers. The slab's free faces can set its gap. The melt's height is fixed by an assumed volume for each oxide, which the added thickness mostly repeats.", "note": "This is one small glass. Its step scatters from glass to glass by 0.6 to 1.2 V, depending on the layer, so only the mean of many is a prediction. A state's shares are as the DFT code divides it among the atoms, and another division would give other shares.", "zero_of_the_shifts": "The blank only adds HfO₂ to HfO₂, which should shift nothing, yet its vacuum step lies 0.26 ± 0.05 V from that of the stack with no layer, for an unknown cause. So the zero of these shifts is unsure by about that much, and those from the blank were mostly more negative than the measured ones.", "threshold_shift_of_all_cells_V": {"mean": -0.678, "standard_error": 0.085, "cells": 128, "mean_from_the_stack_with_no_layer": -0.414}, "r2SCAN": {"vacuum_step_hafnia_less_silica_eV": -1.093, "slab_gap_eV": 4.558, "highest_filled_state_shares": {"O": 0.95, "Si": 0.0, "Hf": 0.05, "Mg": 0.0, "Li": 0.0}, "lowest_empty_state_shares": {"O": 0.47, "Si": 0.03, "Hf": 0.45, "Mg": 0.03, "Li": 0.02}, "threshold_shift_V": -0.5, "largest_force_left_eV_per_angstrom": 0.108, "dopants": {"Li": {"effective_coordination_number": 3.62, "oxygen_bond_angstrom": 2.011, "share_of_its_oxygens_on_Si": 0.43, "share_of_its_oxygens_on_Hf": 0.86}, "Mg": {"effective_coordination_number": 3.84, "oxygen_bond_angstrom": 2.044, "share_of_its_oxygens_on_Si": 0.4, "share_of_its_oxygens_on_Hf": 0.67}}, "Si_O_Si_bridges": 44, "oxygens_on_one_Si": 8, "O_O_bonds": 0}, "structure_from_the_learned_potentials": {"cell_angstrom": [10.5, 10.5, 28.0], "elements": "O O O Si O Si O Si O O O Si Si O Si O Si O O Si O O O Si Si O O O Si Si O Si O Si O Si O Si O Si O O Si O Si O O O O Si O O O O O O O O O O Si O Si O Si O O O O O Si O O O O O Hf O Hf Hf Hf Hf O O O O Hf O O Hf O O Hf O O Hf O O Hf O O O Hf O O O O Hf O Hf Hf O O O Hf O Hf O Hf O Hf O O Hf O O O O O O O O O O Hf Hf O Hf O Hf O O Hf O O Mg Li Li Mg Li Mg Mg O Li O O O O", "tags": "00010110010111000001011011011100011010101001101101001010110000110101000111112111221121212222221222112111212122122211121211122221211211212212211211111111111111", "positions_angstrom": [[5.747, 2.725, 7.775], [1.735, 3.892, 5.807], [0.318, 4.396, 7.953], [6.075, 3.213, 9.348], [6.294, 5.914, 7.635], [10.16, 5.812, 14.242], [2.25, 4.46, 9.703], [0.259, 4.372, 6.326], [9.318, 0.576, 5.545], [8.966, 2.776, 11.701], [5.131, 6.697, 5.54], [9.537, 9.886, 10.838], [0.811, 5.044, 9.348], [3.128, 2.411, 11.102], [8.843, 1.992, 6.205], [10.344, 5.91, 5.922], [7.461, 5.685, 8.737], [9.013, 8.357, 6.185], [1.593, 8.544, 7.909], [6.918, 8.125, 10.585], [6.5, 4.325, 5.584], [5.547, 8.832, 10.075], [10.362, 4.699, 13.004], [5.953, 2.95, 6.186], [1.404, 8.181, 9.482], [6.854, 7.767, 12.217], [3.918, 0.04, 8.772], [10.162, 4.631, 10.393], [9.389, 4.326, 11.748], [4.193, 8.935, 9.144], [9.634, 3.344, 5.715], [9.035, 6.769, 6.387], [1.346, 0.962, 8.577], [3.413, 3.916, 10.697], [3.582, 4.916, 15.075], [6.416, 5.857, 6.006], [0.367, 9.014, 10.454], [2.049, 9.017, 6.426], [6.209, 2.156, 10.634], [10.226, 0.905, 8.608], [7.085, 6.674, 9.941], [4.352, 7.884, 7.878], [3.193, 3.701, 6.535], [0.927, 6.656, 9.459], [7.669, 6.468, 12.935], [0.735, 9.336, 5.569], [2.915, 8.469, 10.07], [6.624, 5.832, 13.974], [9.304, 1.963, 7.774], [5.755, 1.814, 12.244], [8.743, 6.346, 7.96], [9.842, 10.011, 7.881], [3.396, 4.904, 12.015], [4.4, 3.028, 5.622], [8.214, 9.057, 10.388], [3.531, 5.275, 7.016], [4.838, 4.148, 9.863], [9.047, 6.925, 13.672], [7.236, 1.981, 5.87], [2.794, 10.474, 6.534], [9.833, 9.723, 6.281], [7.792, 6.409, 5.432], [8.779, 1.532, 12.714], [7.179, 1.335, 13.025], [3.943, 6.858, 6.642], [9.667, 0.809, 10.08], [7.516, 4.09, 9.054], [8.083, 5.291, 11.889], [2.828, 7.73, 5.828], [3.059, 2.506, 7.657], [2.815, 0.906, 7.886], [4.842, 0.438, 12.433], [7.216, 10.235, 17.464], [9.528, 0.262, 18.405], [0.592, 8.316, 17.018], [9.416, 10.324, 15.497], [0.556, 5.566, 22.138], [4.23, 7.272, 13.71], [8.96, 3.97, 17.088], [0.636, 1.516, 18.411], [2.308, 8.23, 21.033], [7.555, 5.566, 22.138], [0.362, 2.938, 16.885], [3.774, 8.104, 16.518], [7.557, 6.819, 20.554], [2.281, 0.318, 18.908], [9.306, 8.23, 21.036], [5.834, 2.31, 18.888], [7.554, 4.095, 20.75], [5.803, 2.979, 21.04], [0.555, 9.345, 20.75], [9.304, 4.418, 22.565], [7.557, 0.314, 22.144], [7.554, 1.568, 20.562], [3.856, 2.655, 16.706], [0.556, 0.313, 22.144], [5.81, 9.667, 22.566], [2.306, 4.416, 22.568], [0.664, 1.216, 14.869], [2.279, 2.903, 18.779], [7.558, 9.347, 20.747], [5.892, 7.781, 18.694], [7.661, 6.67, 18.436], [7.838, 2.29, 16.632], [5.801, 1.611, 22.517], [1.129, 6.29, 14.548], [2.304, 6.859, 22.506], [0.64, 6.784, 18.392], [5.806, 6.861, 22.508], [4.054, 5.566, 22.136], [4.66, 5.338, 13.507], [4.052, 4.093, 20.748], [9.304, 9.665, 22.568], [9.307, 1.609, 22.517], [2.44, 9.394, 17.472], [9.27, 7.986, 18.899], [5.723, 8.953, 16.83], [2.303, 1.606, 22.519], [9.196, 9.246, 17.091], [5.803, 4.42, 22.562], [3.965, 1.626, 18.418], [9.567, 5.514, 18.322], [1.365, 0.464, 16.638], [2.304, 2.976, 21.043], [0.555, 6.818, 20.553], [4.056, 6.819, 20.553], [2.308, 9.664, 22.564], [7.69, 7.785, 16.701], [9.308, 6.859, 22.51], [6.132, 9.69, 15.026], [2.3, 7.998, 18.944], [0.555, 1.566, 20.561], [7.247, 5.085, 17.338], [9.347, 5.082, 15.442], [9.304, 2.978, 21.042], [2.251, 3.807, 16.555], [4.053, 1.567, 20.561], [5.808, 8.23, 21.034], [9.418, 1.96, 14.108], [4.058, 0.313, 22.144], [4.06, 9.346, 20.75], [9.224, 2.778, 18.9], [7.65, 1.427, 18.438], [0.556, 4.093, 20.751], [1.686, 0.374, 13.511], [2.857, 6.849, 15.258], [7.551, 6.059, 15.651], [1.805, 4.408, 13.465], [7.643, 0.733, 15.222], [4.031, 2.706, 14.755], [2.931, 0.905, 12.192], [5.244, 9.03, 13.414], [5.196, 3.073, 13.128], [4.005, 6.987, 18.67], [1.847, 2.915, 14.755], [9.319, 0.017, 12.32], [1.93, 5.642, 17.364], [4.396, 10.358, 17.532]]}, "structure_after_r2SCAN": {"cell_angstrom": [10.5, 10.5, 28.0], "elements": "O O O Si O Si O Si O O O Si Si O Si O Si O O Si O O O Si Si O O O Si Si O Si O Si O Si O Si O Si O O Si O Si O O O O Si O O O O O O O O O O Si O Si O Si O O O O O Si O O O O O Hf O Hf Hf Hf Hf O O O O Hf O O Hf O O Hf O O Hf O O Hf O O O Hf O O O O Hf O Hf Hf O O O Hf O Hf O Hf O Hf O O Hf O O O O O O O O O O Hf Hf O Hf O Hf O O Hf O O Mg Li Li Mg Li Mg Mg O Li O O O O", "tags": "00010110010111000001011011011100011010101001101101001010110000110101000111112111221121212222221222112111212122122211121211122221211211212212211211111111111111", "positions_angstrom": [[5.747, 2.725, 7.775], [1.735, 3.892, 5.807], [0.318, 4.396, 7.953], [6.111, 3.191, 9.337], [6.294, 5.914, 7.635], [10.335, 5.744, 14.125], [2.294, 4.413, 9.676], [0.259, 4.372, 6.326], [9.318, 0.576, 5.545], [9.041, 2.737, 11.66], [5.131, 6.697, 5.54], [9.573, 9.855, 10.819], [0.866, 5.018, 9.333], [3.197, 2.331, 10.988], [8.843, 1.992, 6.205], [10.344, 5.91, 5.922], [7.461, 5.685, 8.737], [9.013, 8.357, 6.185], [1.593, 8.544, 7.909], [6.954, 8.126, 10.571], [6.5, 4.325, 5.584], [5.564, 8.818, 10.076], [10.492, 4.629, 12.899], [5.953, 2.95, 6.186], [1.436, 8.156, 9.477], [6.974, 7.751, 12.198], [3.918, 0.04, 8.772], [10.19, 4.604, 10.329], [9.461, 4.284, 11.694], [4.211, 8.935, 9.142], [9.634, 3.344, 5.715], [9.035, 6.769, 6.387], [1.346, 0.962, 8.577], [3.46, 3.857, 10.662], [3.803, 4.8, 14.985], [6.416, 5.857, 6.006], [0.374, 8.963, 10.423], [2.049, 9.017, 6.426], [6.296, 2.091, 10.563], [10.226, 0.905, 8.608], [7.094, 6.674, 9.934], [4.352, 7.884, 7.878], [3.193, 3.701, 6.535], [1.004, 6.624, 9.44], [7.802, 6.444, 12.896], [0.735, 9.336, 5.569], [2.938, 8.471, 10.069], [6.77, 5.795, 13.934], [9.304, 1.963, 7.774], [5.9, 1.756, 12.18], [8.743, 6.346, 7.96], [9.842, 10.011, 7.881], [3.446, 4.808, 11.995], [4.4, 3.028, 5.622], [8.22, 9.085, 10.345], [3.531, 5.275, 7.016], [4.893, 4.128, 9.864], [9.218, 6.871, 13.578], [7.236, 1.981, 5.87], [2.794, 10.474, 6.534], [9.833, 9.723, 6.281], [7.792, 6.409, 5.432], [8.909, 1.494, 12.681], [7.311, 1.289, 12.972], [3.943, 6.858, 6.642], [9.698, 0.788, 10.081], [7.516, 4.09, 9.054], [8.169, 5.266, 11.834], [2.828, 7.73, 5.828], [3.059, 2.506, 7.657], [2.815, 0.906, 7.886], [4.976, 0.397, 12.384], [7.543, 10.069, 17.3], [9.866, 0.093, 18.232], [0.929, 8.169, 16.842], [9.692, 10.192, 15.35], [0.907, 5.381, 21.972], [4.366, 7.177, 13.597], [9.259, 3.814, 16.949], [0.96, 1.359, 18.248], [2.658, 8.046, 20.867], [7.906, 5.382, 21.972], [0.652, 2.778, 16.708], [4.094, 7.95, 16.383], [7.908, 6.634, 20.388], [2.613, 0.17, 18.744], [9.656, 8.045, 20.87], [6.174, 2.142, 18.724], [7.905, 3.91, 20.584], [6.154, 2.794, 20.874], [0.906, 9.161, 20.584], [9.655, 4.234, 22.399], [7.908, 0.13, 21.978], [7.904, 1.384, 20.396], [4.159, 2.476, 16.515], [0.907, 0.129, 21.978], [6.161, 9.483, 22.399], [2.657, 4.232, 22.401], [0.873, 1.101, 14.75], [2.605, 2.745, 18.598], [7.909, 9.163, 20.58], [6.227, 7.624, 18.549], [7.998, 6.508, 18.286], [8.143, 2.133, 16.509], [6.152, 1.426, 22.35], [1.314, 6.192, 14.41], [2.655, 6.674, 22.339], [0.966, 6.647, 18.23], [6.156, 6.677, 22.342], [4.405, 5.382, 21.97], [4.814, 5.259, 13.406], [4.403, 3.909, 20.582], [9.654, 9.481, 22.402], [9.658, 1.424, 22.35], [2.766, 9.263, 17.325], [9.618, 7.826, 18.728], [6.032, 8.783, 16.702], [2.654, 1.422, 22.352], [9.519, 9.08, 16.923], [6.154, 4.236, 22.396], [4.311, 1.482, 18.239], [9.898, 5.356, 18.156], [1.672, 0.321, 16.466], [2.654, 2.792, 20.876], [0.906, 6.634, 20.386], [4.407, 6.634, 20.386], [2.659, 9.48, 22.397], [8.012, 7.609, 16.546], [9.659, 6.675, 22.344], [6.393, 9.544, 14.902], [2.634, 7.837, 18.772], [0.906, 1.382, 20.394], [7.538, 4.902, 17.249], [9.55, 4.989, 15.322], [9.654, 2.794, 20.875], [2.551, 3.644, 16.407], [4.404, 1.383, 20.394], [6.159, 8.046, 20.867], [9.603, 1.905, 14.05], [4.409, 0.129, 21.977], [4.411, 9.162, 20.583], [9.565, 2.608, 18.742], [7.993, 1.247, 18.291], [0.906, 3.909, 20.584], [1.821, 0.253, 13.361], [3.026, 6.706, 15.206], [7.756, 5.857, 15.564], [1.965, 4.31, 13.353], [7.875, 0.562, 15.15], [4.249, 2.582, 14.582], [3.067, 0.817, 12.069], [5.376, 8.931, 13.361], [5.361, 3.051, 13.006], [4.346, 6.843, 18.506], [2.121, 2.784, 14.594], [9.417, -0.039, 12.309], [2.218, 5.505, 17.165], [4.731, 10.201, 17.394]]}, "run_times": ["melt and quench of 2 cells with the learned potential PET-MAD, 64 runs (158 atoms): 2,810 to 4,881 s each on 4 vCPUs (AMD EPYC, Intel Xeon).", "r²SCAN relaxation, 128 runs (158 atoms): 86 to 916 s each on 16 vCPUs (AMD EPYC, Intel Xeon).", "HSE06 single point, 4 runs (158 atoms): 367 to 1,049 s each on 16 vCPUs (AMD EPYC, Intel Xeon)."]}